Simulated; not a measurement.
{"property": "capture of carriers at a defect's level", "host": "diamond", "formula": "C", "space_group": "Fd-3m", "defect": "Ge on a site of C next to Sn on a site of C", "symbol": "Ge_C–Sn_C", "level": "(+1/0)", "series": ["Capture at the levels of Ge_C–Sn_C in diamond", "Capture at the (+1/0) level of Ge_C in diamond, alone and with a neighbouring defect", "Capture at the (+1/0) level of Sn_C in diamond, alone and with a neighbouring defect"], "method": "Every value is calculated by DFT, and not measured, in our plane-wave PAW DFT code. Each is under its method's name: the screened hybrid HSE06; DD-r²SCAN, which is r²SCAN with a share of 1/ε∞ = 0.173 of unscreened exact exchange; the middle-range hybrid HISS; or plain r²SCAN, whose gap is too narrow. The cell has 216 sites, on r²SCAN's lattice, with a shifted 2×2×2 k-mesh and smooth cutoffs centred on 390 eV (HSE06, DD-r²SCAN, HISS and r²SCAN). Each charge's start came from a search of many sites, shapes and spins in r²SCAN and HSE06, on an earlier build. HSE06 relaxed those starts. To find two states that a downhill path joins, one charge's structure is then given the other charge and relaxed. Each method relaxed both states at those spins, and followed each along the line through the minima, with closed shells kept unpolarised. Lower electronic states were searched for at both minima's structures, and not at the other points. The points take a looser SCF tolerance than the default, which moved a test's energy by under 0.2 meV. Where the carrier leaves its orbital on the defect, the difference of the two curves is extended as a straight line. Levels have Kumagai and Oba's correction (Phys. Rev. B 89, 195205), and count from that method's own band edges. Cross-sections follow Alkauskas, Yan and Van de Walle (Phys. Rev. B 90, 075202), on each method's anharmonic curves. All take HSE06's electron–phonon coupling with the bands within 26 meV of the edge, uncorrected for the cell's charge, and a point charge's Sommerfeld factor at HSE06's harmonic mean mass. That analysis is by our own code. There is no spin–orbit coupling, dispersion term, vibrational entropy or narrowing of the gap by vibrations.", "lab_check": {"result": "This kind missed most of the marks that were set before it was compared with measurements. Only its levels passed. The figures are HSE06's, mostly for Si, Ge and GaN, and no gate oxide or silicon nitride was checked.", "levels": "Passed in HSE06 and DD-r²SCAN, and missed in the other two. 55 of 57 were found, and missed by 0.13 eV on average (10% of the gap), and by up to 0.67. DD-r²SCAN's missed by 0.13, HISS's by 0.18 and r²SCAN's by 0.28. Differences within a host missed by 0.14 eV, which is 90% of their mean size, though those over 0.2 eV had the right sign in 93% of pairs. The only three in oxides (Ga₂O₃ and ZnO) were all about 0.4 eV too shallow (34 to 71% of their depth). HSE06's gaps of GaN and AlN are 8% too narrow, and the other hybrids' 5 to 16% too wide. Oxides' gaps may be further off.", "relaxation_energies": "Missed. 20 were too large by 0.17 eV on average (53% of the measured mean), as an offset and not a factor, and the other hybrids' were larger still. In GaN about 0.07 eV of that comes from how the measured ones are defined. Changes within a host were good to 28%, and those over 0.1 eV had the right sign in 96% of pairs. Ten phonon energies were 37% too low, largely as they leave out the ions beyond the cell.", "light": "Missed. All 16 energies were too low, by 0.45 eV on average (17%; DD-r²SCAN's missed by 12% and HISS's by 11%) and by up to 1.3 in ZnO, though changes over 0.2 eV within a host all had the right sign. Ten widths in GaN were within 11% on average, but their order was unreliable.", "cross_sections": "Missed badly. 30 of 44 got a value. The 16 that release under three times their relaxation energy were off by a median factor of 10, and by up to 10⁵. The other 14 were off by a median factor of about 6,000, and by up to 10¹⁰ or more, nearly all too low, as were all 7 at attractive centres.", "barriers": "Missed. The cross-sections' own had a value for only 11, which missed by 0.02 eV on average, or as much as their size. Of the 16 classical barriers on the curves, 8 were under 0.1 eV, and the rest were 0.12 to 2.3 eV. So a high barrier or a small cross-section here doesn't show that the real capture is slow."}, "known_error": "A random sample, of 69 levels of 25 defects, was repeated in HSE06 in a cell about twice as large, at one k-point. In gaps over 2 eV the levels moved by 0.3% of the gap on average, the relaxation energies by 1.5% of their mean and the barriers by 5% of theirs. In narrower gaps those were 1.3%, 7% and 27%, the last mostly in a few cases. Cross-sections typically moved under twofold, but at worst by over 10⁵ (in Ge). By the later, fuller set of those repeats, about one in nine distances between the minima, and one in seven Huang–Rhys factors, moved by 10% or more. Searching 26 crossings in all coordinates changed their barriers by about 20% of their mean, and lowered 5 by over 0.1 eV. In a small cell, VASP's HSE06 repeated 172 sums of the two relaxation energies to 0.3% of their mean in the wider gaps, and to 0.5% in the narrower. In one more it ended in another electronic state, and was 55% higher. A barrier that rests on an extended curve is rough. Searching 61 defects again, with three times the random moves, found a lower state at 7 of their 183 stable charges (4%).", "definitions": "Q is the mass-weighted distance along the straight line from the higher charge's minimum (x = 0) to the lower's (x = 1). A charge's relaxation energy is its energy at the other's structure above its own minimum. Its phonon energy is from the cell's curvature along Q about that minimum, and its Huang–Rhys factor counts the phonons in its relaxation. A barrier on the curves is the least classical energy at which the two states meet, with the carrier at its band's edge. Tunnelling or a crossing off the line can make a real activation energy far lower, and a repulsive centre's field adds to it. Marcus's is (released − λ)²/4λ, for the mean relaxation energy λ, where the two are within twofold. A capture is inverted if it releases more than the final charge's relaxation energy. Light's energies are vertical ones, between the level and that band's edge. They're given where they lie in the gap and both charges keep the carrier on the defect, and don't show that it glows. A width is at half height, for a Gaussian. It takes one vibration along the line for all those in the cell, and so is narrower than they would give wherever soft and stiff ones both take part. A cross-section is for direct capture by many phonons alone, into one final structure, and is the coefficient over √(3kT/m), with the density-of-states mass. It leaves out capture through excited or hydrogen-like states, other vibrations, Auger capture and light, so a real one can be far larger. The carrier is taken to be in its band, though many oxides trap holes by themselves. A host's atom between the sites, with an empty site beside it, has sometimes just swung aside by about 1 Å, with its bonds whole. A small v is a vacancy.", "band_gap_eV": {"HSE06": 5.29, "DD-r²SCAN": 5.59, "HISS": 6.02, "r²SCAN": 4.36}, "level_above_valence_band_eV": {"HSE06": 1.36, "DD-r²SCAN": 1.51, "HISS": 1.61, "r²SCAN": 0.97}, "distance_between_the_minima_u½Å": {"HSE06": 0.75, "DD-r²SCAN": 0.74, "HISS": 0.76, "r²SCAN": 0.7}, "longest_move_of_an_atom_Å": {"HSE06": 0.06, "DD-r²SCAN": 0.06, "HISS": 0.06, "r²SCAN": 0.05}, "states": [{"charge": 1, "net_spin_μB": 1, "structure_in_HSE06": "One Sn lies on a 4-fold site of C, with 6 C at 1.86 to 2.43 Å and 1 Ge at 2.19 Å. Those two atoms are 2.19 Å apart.", "relaxation_energy_eV": {"HSE06": 0.31, "DD-r²SCAN": 0.31, "HISS": 0.34, "r²SCAN": 0.28}, "phonon_energy_meV": {"HSE06": 66, "DD-r²SCAN": 68, "HISS": 68, "r²SCAN": 68}, "Huang_Rhys_factor": {"HSE06": 4.6, "DD-r²SCAN": 4.6, "HISS": 4.9, "r²SCAN": 4.1}}, {"charge": 0, "net_spin_μB": 0, "structure_in_HSE06": "One Sn lies on a 4-fold site of C, with 6 C at 1.87 to 2.45 Å and 1 Ge at 2.12 Å. Those two atoms are 2.12 Å apart.", "relaxation_energy_eV": {"HSE06": 0.33, "DD-r²SCAN": 0.34, "HISS": 0.36, "r²SCAN": 0.3}, "phonon_energy_meV": {"HSE06": 72, "DD-r²SCAN": 74, "HISS": 74, "r²SCAN": 73}, "Huang_Rhys_factor": {"HSE06": 4.6, "DD-r²SCAN": 4.6, "HISS": 4.9, "r²SCAN": 4.1}}], "electron_capture": {"reaction": "Ge_C–Sn_C(+1) + e⁻ → Ge_C–Sn_C(0)", "centre": "attractive", "energy_released_eV": {"HSE06": 3.94, "DD-r²SCAN": 4.08, "HISS": 4.4, "r²SCAN": 3.39}, "barrier_on_the_curves_eV": {"HSE06": "over 2.5", "DD-r²SCAN": "over 2.5", "HISS": "over 2.5", "r²SCAN": "over 2.5"}, "Marcus's_barrier_eV": {"HSE06": "over 2.5", "DD-r²SCAN": "over 2.5", "HISS": "over 2.5", "r²SCAN": "over 2.5"}, "emitted_light_eV": {"HSE06": 3.61, "DD-r²SCAN": 3.74, "HISS": 4.04, "r²SCAN": 3.09}, "its_width_at_0_K_eV": {"HSE06": 0.36, "DD-r²SCAN": 0.37, "HISS": 0.38, "r²SCAN": 0.35}, "absorbed_light_that_frees_the_carrier_eV": {"HSE06": 4.24, "DD-r²SCAN": 4.39, "HISS": 4.74, "r²SCAN": 3.67}, "doubts_on_the_cross_section": "In HSE06 the capture releases over three times its relaxation energy, where one vibration gives far too little, and other routes usually take over. An attractive centre often captures much faster through its hydrogen-like states.", "direct_multiphonon_cross_section_at_300_K_cm²": {"HSE06": "under 1e-24", "DD-r²SCAN": "under 1e-24", "HISS": "under 1e-24", "r²SCAN": "under 1e-24"}, "in_HSE06": {"coupling_eV_per_u½Å": 0.035, "coupling_taken_at": "Ge_C–Sn_C(0)", "Sommerfeld_factor_at_300_K": 17.0}}, "hole_capture": {"reaction": "Ge_C–Sn_C(0) + h⁺ → Ge_C–Sn_C(+1)", "centre": "neutral", "energy_released_eV": {"HSE06": 1.36, "DD-r²SCAN": 1.51, "HISS": 1.61, "r²SCAN": 0.97}, "barrier_rests_on_an_extended_curve_in": "DD-r²SCAN and HISS", "Marcus's_barrier_eV": {"HSE06": 0.85, "DD-r²SCAN": 1.07, "HISS": 1.15, "r²SCAN": 0.4}, "emitted_light_eV": {"HSE06": 1.05, "DD-r²SCAN": 1.19, "HISS": 1.28, "r²SCAN": 0.69}, "its_width_at_0_K_eV": {"HSE06": 0.33, "DD-r²SCAN": 0.34, "HISS": 0.35, "r²SCAN": 0.32}, "absorbed_light_that_frees_the_carrier_eV": {"HSE06": 1.69, "DD-r²SCAN": 1.84, "HISS": 1.98, "r²SCAN": 1.27}, "doubts_on_the_cross_section": "In HSE06 the capture releases over three times its relaxation energy, where one vibration gives far too little, and other routes usually take over.", "direct_multiphonon_cross_section_at_300_K_cm²": {"HSE06": 5.2e-21, "DD-r²SCAN": 4.3e-22, "HISS": 1.2e-22, "r²SCAN": 3.4e-18}, "its_range_among_the_hybrids_in_decades": 1.6, "in_HSE06": {"coupling_eV_per_u½Å": 0.038, "coupling_taken_at": "Ge_C–Sn_C(+1)", "Sommerfeld_factor_at_300_K": 1.0, "coefficient_at_300_K_cm³_per_s": 7.8e-14, "cross_section_cm²": {"150 K": 4e-21, "450 K": 1.2e-20}, "its_activation_energy_near_300_K_eV": 0.03}}, "agreement_between_methods": {"the_level_lies": {"in the gap's lower half": "HSE06, DD-r²SCAN, HISS and r²SCAN"}, "the_lower_barrier_on_the_curves_is": {"the hole's": "HSE06, DD-r²SCAN, HISS and r²SCAN"}, "the_electron's_capture_is": {"inverted": "HSE06, DD-r²SCAN, HISS and r²SCAN"}, "the_hole's_capture_is": {"inverted": "HSE06, DD-r²SCAN, HISS and r²SCAN"}, "range_of_λ_among_the_hybrids_as_percent_of_its_mean": 10}, "atoms_in_HSE06": {"orbital_that_takes_the_carrier": "By Löwdin's projections at x = 0.5 and one k-point, which can make like atoms differ, it has 27% on Ge1 (mostly p) and 24% on Sn1 (mostly p), and 3% on the half of the atoms that is furthest from the defect.", "bonds_and_near_distances_that_change_most_Å_from_+1_to_0": ["Ge1–Sn1 2.189 → 2.116", "C8–Ge1 2.290 → 2.352", "C7–Ge1 2.290 → 2.352", "C9–Ge1 2.290 → 2.352", "C8–C1 1.545 → 1.510", "C9–C3 1.545 → 1.510"], "columns": "atom | place at x = 0, in Å from the defect's middle | move to x = 1, in Å | moments at x = 0 and 1, in μB", "nearest_atoms": ["Ge1 | 0.63 0.63 -0.63 | -0.04 -0.04 0.04 | 0.22 0.00", "Sn1 | -0.63 -0.63 0.63 | 0.01 0.01 -0.01 | 0.22 0.00", "C1 | 1.44 -0.69 -1.44 | 0.02 0.04 -0.02 | 0.04 0.00", "C2 | 1.44 1.44 0.69 | 0.02 0.02 -0.04 | 0.04 0.00", "C3 | -0.69 1.44 -1.44 | 0.04 0.02 -0.02 | 0.04 0.00", "C7 | 2.24 2.24 -0.36 | 0.01 0.01 0.00 | 0.03 0.00", "C8 | 2.24 0.36 -2.24 | 0.01 0.00 -0.01 | 0.03 0.00", "C9 | 0.36 2.24 -2.24 | 0.00 0.01 -0.01 | 0.03 0.00"]}, "curves_in_HSE06": {"columns": "x | Q in u½Å | the cell's energy in eV above its own minimum, of Ge_C–Sn_C(+1) | of Ge_C–Sn_C(0). Brackets mark a point that the curve leaves out, as one charge's electrons are changing their state there or before it, and a dash one that wasn't obtained.", "points": ["-3.16 | -2.37 | 2.577 | 4.714", "-2.27 | -1.70 | 1.386 | 3.096", "-1.46 | -1.09 | 0.589 | 1.833", "-0.69 | -0.51 | 0.134 | 0.901", "0.00 | 0.00 | 0.000 | 0.329", "0.25 | 0.19 | 0.018 | 0.188", "0.50 | 0.37 | 0.075 | 0.085", "0.75 | 0.56 | 0.170 | 0.021", "1.00 | 0.75 | 0.306 | 0.000", "1.64 | 1.23 | 0.847 | 0.148", "2.28 | 1.71 | 1.687 | 0.613", "2.92 | 2.18 | 2.833 | 1.414", "3.56 | 2.67 | (4.044) | 2.615"]}, "host_crystal": {"primitive_cell_Å": ["0.0000 1.7799 -1.7799", "-1.7799 -1.7799 0.0000", "0.0000 1.7799 1.7799"], "supercell_matrix": [[-3, 0, 3], [-3, 0, -3], [-3, -6, -3]], "nearest_image_Å": 10.7, "means_over_directions_in_r²SCAN": {"optical_permittivity": 5.78, "static_permittivity": 5.78}, "masses_of_one_band_and_valley_in_HSE06": {"electron": {"density_of_states": 0.48, "harmonic_mean": 0.37}, "hole": {"density_of_states": 0.61, "harmonic_mean": 0.33}}}, "notes_on_the_results": {"notes_with_values_in_HSE06_unless_they_name_another_method": ["In the search for starts this pair at +1 and 0 lay above its separated parts at every Fermi level, so there it isn't bound, and would last only while they can't move."]}, "run_times": ["HSE06 relaxation and search for lower electronic states in our DFT code, 3 runs (216 atoms): 22 to 28 s each on one H100.", "HSE06 in our DFT code: both charges' relaxations, the points of both curves, and the searches for lower electronic states (216 atoms): 186 s on one H100.", "HSE06 relaxation of the perfect supercell, and band edges in the primitive cell, in our DFT code (216 atoms): 9 s on one H200.", "HSE06 electron–phonon couplings with the band edges in our DFT code (216 atoms): 92 s on one H100.", "DD-r²SCAN in our DFT code: both charges' relaxations, the points of both curves, and the searches for lower electronic states (216 atoms): 263 s on one H100.", "DD-r²SCAN relaxation of the perfect supercell, and band edges in the primitive cell, in our DFT code (216 atoms): 15 s on one H200.", "HISS in our DFT code: both charges' relaxations, the points of both curves, and the searches for lower electronic states (216 atoms): 255 s on one H100.", "HISS relaxation of the perfect supercell, and band edges in the primitive cell, in our DFT code (216 atoms): 27 s on one H200.", "r²SCAN in our DFT code: both charges' relaxations, the points of both curves, and the searches for lower electronic states (216 atoms): 955 s on 32 vCPUs (AMD EPYC 9755).", "r²SCAN relaxation of the perfect supercell, and band edges in the primitive cell, in our DFT code (216 atoms): 27 s on 32 vCPUs (Intel Xeon)."]}